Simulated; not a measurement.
{"formula": "Bi2CuO4", "space_group": "I4cm", "property": "dielectric response", "method": {"name": "r²SCAN finite displacements for the vibrations and the Born charges, by forces and Berry phases, and HSE06 perturbation theory for the electronic permittivity, at 0 K, in its magnetic order", "program": "dft", "known_error": "In our tests of this method on magnetic insulators in which HSE06 gave a value, most of them with a U, the electronic permittivity was typically 5% from the measured one (12 crystals, whose mean errors reached 10%), and the static one typically 7% (15, many measured at room temperature, whose mean errors reached 21%)."}, "notes": ["Perturbation theory here doesn't take r²SCAN with spin, so the electronic permittivity is HSE06's, on the same structure.", "r²SCAN can greatly overstate the polar distortion of a salt of Pb or Bi, and the frequencies and the static permittivity may then be well off.", "The indices and the reflectance, at normal incidence, hold well below the gap and above the vibrations, and the polarisability is by Clausius and Mossotti's relation. A single permittivity is a mean over directions, and the single index and the reflectance follow from the mean electronic permittivity. The principal indices are listed lowest first, and the birefringence is their spread.", "Tensors have x along a and y in the plane of a and b, and a Born tensor is that of the atom at its site's listed position, with a row for each direction of the field.", "The listed frequencies are harmonic, at Γ and transverse, with each degenerate set given once. Stability away from Γ wasn't calculated.", "The static permittivity is for a cell that keeps its shape, so it leaves out any part from a piezoelectric strain.", "The values leave out spin–orbit coupling.", "The remaining notes are on the crystal's structure and ground state.", "A real form can lie above another if it is made at high pressure or temperature. DFT can also misrank two forms, as r²SCAN puts rutile above anatase, and hcp Co above bcc.", "r²SCAN binds monovalent Cu in oxides too weakly against divalent Cu and the metal, by about 0.1 eV for each Cu atom in our test against measurement. So it makes Cu₂O unstable against CuO and Cu, though the real one is stable.", "r²SCAN can choose the wrong magnetic order, or give one to a crystal that really has none."], "caution": "Some of these results are doubtful; see the notes after them.", "structure": {"cell": {"a": 8.858, "c": 5.532}, "sites": [["Bi", "8c", 0.1696, 0.6696, 0], ["Cu", "4a", 0, 0, 0.2046], ["O", "16d", 0.1119, 0.1861, 0.1893]], "relaxed_in": "r²SCAN", "starting_structure": "a calculated one from the Alexandria database"}, "values": {"static_permittivity": 12.3, "electronic_permittivity": 5.34, "ionic_permittivity": 6.95, "refractive_index": 2.31, "principal_refractive_indices": [2.298, 2.317, 2.317], "birefringence": 0.019, "reflectance_below_the_gap": 0.157, "electronic_polarisability_Å3_per_formula_unit": 15.3, "static_permittivity_tensor": [[11.2, 0, 0], [0, 11.2, 0], [0, 0, 14.6]], "electronic_permittivity_tensor": [[5.37, 0, 0], [0, 5.37, 0], [0, 0, 5.28]], "born_charges_e": [{"site": "Bi", "mean": 3.68, "tensor": [[3.36, -1.08, 0.04], [-1.08, 3.36, 0.04], [0.48, 0.48, 4.33]]}, {"site": "Cu", "mean": 1.96, "tensor": [[2.52, 0.27, 0], [-0.27, 2.52, 0], [0, 0, 0.86]]}, {"site": "O", "mean": -2.33, "tensor": [[-2.54, -0.47, -0.07], [-0.54, -2.07, -0.58], [0.53, -0.69, -2.38]]}], "infrared_active_frequencies_cm-1": [84, 111, 122, 149, 149, 222, 225, 261, 355, 356, 442, 486, 533, 612, 640], "permittivity_that_each_adds": [0.09, 0.94, 0.52, 0.05, 0.06, 0.14, 0.51, 0.59, 0.48, 1.96, 0.3, 1.31, 0.0, 0.0, 0.01], "other_optical_frequencies_cm-1": [49, 57, 76, 138, 168, 250, 275, 300, 400, 400, 441, 445, 509, 583], "highest_polar_longitudinal_frequency_cm-1": 644}, "measured": ["Measured on CuBi2O4 (P4/ncc): highest zone-centre phonon 589 cm⁻¹ (film, 700 nm, 295 K, Raman).", "Measured on Cu(BiO2)2 (P4/ncc): static permittivity 18 (single crystal, in the basal plane, parallel-plate capacitance).", "Measured on Cu(BiO2)2 (P4/ncc): static permittivity 30 (single crystal, along c, parallel-plate capacitance)."], "ground_state": {"method": "r²SCAN", "program": "dft", "energy_above_hull_meV_per_atom": 88, "magnetic_order": "antiferromagnetic"}, "notes_on_the_results": {"notes": ["Of the 6.95 that the ions add to the mean permittivity, 1.96 comes from the vibration at 356 cm⁻¹ (kinetic energy 90% O), 1.31 from that at 486 cm⁻¹ (84% O and 14% Cu) and 0.94 from that at 111 cm⁻¹ (46% Bi, 33% Cu and 22% O). The polar vibrations' mean frequency, weighted by what each adds and taken over inverse squares, is 205 cm⁻¹. That leaves out those under 111 cm⁻¹, which together add only 0.09.", "The lowest optical vibration's kinetic energy is 94% Bi, and the highest one's 100% O.", "Where the gap without exact exchange is narrow or closed, as it is here, HSE06's electronic permittivity can be far off.", "For comparison, the crystal was relaxed again and calculated wholly in PBEsol, with a U of 7 eV on Cu. Its volume there is 2.2% smaller. Its gap on the k-mesh is then 1.51 eV. That gives a mean electronic permittivity of 7.26 and a static one of 15.0, with the lowest vibration at 47 cm⁻¹. That relaxation, and any run in PBEsol with phonons or Berry phases, count in this record's times, but not in its values.", "The remaining notes are on the crystal's structure and ground state.", "The crystal lies 88 meV per atom above another structure of this formula, a measured one (COD 1006031) in space group P4/ncc.", "Without a U, the gap in r²SCAN of a compound with moments on an open d shell can be several times too narrow."]}, "run_times": {"this_property": ["r²SCAN finite-difference Γ-point phonons with their ground state (14 atoms, 96 k-points, spin-polarised): 5.6 min on 16 vCPUs (Intel Xeon).", "r²SCAN single point with Berry-phase polarisation, 14 runs (14 atoms, 7×7×7 k-mesh, spin-polarised): 21 to 99 s each on 16 vCPUs (Intel Xeon), summing to 16 min.", "HSE06 single point (14 atoms, 45 k-points, spin-polarised): 24 s on 16 vCPUs (AMD EPYC).", "HSE06 DFPT permittivity and Born charges with their ground state (14 atoms, 45 k-points, further k-points of its own for the field's response, spin-polarised): 4.7 min on 32 vCPUs (Intel Xeon).", "PBEsol+U single point, 5 runs (14 atoms, spin-polarised): from 7 s (32 k-points, light settings) to 27 s (180 k-points) on 4 vCPUs, summing to 63 s.", "PBEsol+U search for the lowest filling of the orbitals, 2 runs (14 atoms, 3×3×3 k-mesh, spin-polarised, light settings): 11 to 16 s each on 4 vCPUs (Intel Xeon).", "PBEsol+U relaxation (14 atoms, 45 k-points, spin-polarised, 6 steps): 18 s on 4 vCPUs (Intel Xeon).", "PBEsol+U single point with band energies, 3 runs (14 atoms, 180 k-points, spin-polarised): from 15 s (bands at 34 k-points) to 16 s (bands at 55 k-points) on 16 vCPUs (AMD EPYC), summing to 47 s.", "PBEsol+U single point with band energies, 2 runs (14 atoms, 180 k-points, spin-polarised): 32 s (bands at 17 k-points) and 41 s (bands at 23 k-points) on 4 vCPUs (Intel Xeon).", "PBEsol+U DFPT Γ-point phonons, permittivity and Born charges with their ground state (14 atoms, 81 k-points, further k-points of its own for the field's response, spin-polarised): 2.3 min on 16 vCPUs (Intel Xeon).", "Together these used 9.3 vCPU-hours."]}}